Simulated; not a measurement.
{"formula": "CaCu3Ga2Sb2O12", "space_group": "Pn-3", "property": "electronic permittivity and Born charges", "method": {"name": "HSE06 perturbation theory, with the ions held, on the structure from r²SCAN, in its magnetic order", "program": "dft", "known_error": "In our tests of HSE06 on 15 magnetic insulators, beside four in which it gave no value or didn't finish, the electronic permittivity was typically 6% from the measured one, and no crystal's mean error was much over 10%, except in two compounds of Eu, whose values were 20 and 51% too high."}, "notes": ["The indices and the reflectance, at normal incidence, hold well below the gap and above the vibrations, and the polarisability is by Clausius and Mossotti's relation.", "Tensors have x along a and y in the plane of a and b, and a Born tensor is that of the atom at its site's listed position, with a row for each direction of the field.", "The structure's stability wasn't tested in HSE06.", "The values leave out spin–orbit coupling.", "The remaining notes are on the crystal's structure and ground state.", "r²SCAN can choose the wrong magnetic order, or give one to a crystal that really has none."], "caution": "The crystal's structure or ground state is in some doubt; see the notes after the results.", "structure": {"origin_choice": 2, "cell": {"a": 7.458}, "sites": [["Ca", "2a", 0.25, 0.25, 0.25], ["Cu", "6d", 0.25, 0.75, 0.75], ["Ga", "4b", 0, 0, 0], ["Sb", "4c", 0.5, 0.5, 0.5], ["O", "24h", 0.0543, 0.573, 0.7498]], "relaxed_in": "r²SCAN", "starting_structure": "a calculated one from the Open Quantum Materials Database"}, "values": {"electronic_permittivity": 4.24, "refractive_index": 2.06, "principal_refractive_indices": [2.059, 2.059, 2.059], "birefringence": 0.0, "reflectance_below_the_gap": 0.12, "electronic_polarisability_Å3_per_formula_unit": 25.7, "electronic_permittivity_tensor": [[4.24, 0, 0], [0, 4.24, 0], [0, 0, 4.24]], "born_charges_e": [{"site": "Ca", "mean": 2.54}, {"site": "Cu", "mean": 2.07, "tensor": [[2.54, 0, 0], [0, 2.27, 0], [0, 0, 1.39]]}, {"site": "Ga", "mean": 3.63, "tensor": [[3.63, -0.1, 0.09], [0.09, 3.63, -0.1], [-0.1, 0.09, 3.63]]}, {"site": "Sb", "mean": 4.85, "tensor": [[4.85, 0.01, -0.13], [-0.13, 4.85, 0.01], [0.01, -0.13, 4.85]]}, {"site": "O", "mean": -2.14, "tensor": [[-1.89, -0.29, 0.09], [-0.25, -1.84, 0.08], [0.07, 0.07, -2.7]]}]}, "ground_state": {"method": "r²SCAN", "program": "dft", "energy_above_hull_meV_per_atom": 32, "magnetic_order": "ferromagnetic"}, "notes_on_the_results": {"notes": ["The remaining notes are on the crystal's structure and ground state.", "Without a U, the gap in r²SCAN of a compound with moments on an open d shell can be several times too narrow."]}, "run_times": {"this_property": ["HSE06 single point (40 atoms, 3×3×3 k-mesh, spin-polarised): 82 s on 16 vCPUs (AMD EPYC).", "HSE06 DFPT permittivity and Born charges with their ground state (40 atoms, 3×3×3 k-mesh, spin-polarised): 8.5 min on 32 vCPUs (AMD EPYC).", "Together these used 4.9 vCPU-hours."]}}